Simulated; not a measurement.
{"formula": "Zr2InN", "space_group": "R-3m", "property": "optical response and colour of a metal", "method": {"name": "r²SCAN", "program": "dft", "known_error": "In our tests on 21 metals, its reflectance near 633 nm missed the measured one by 4 percentage points in the median, but by 19 to 28 in copper, TiN and AuAl₂, and in an earlier test by 38 in VN."}, "notes": ["The spectrum is that of independent particles, without local fields or spin–orbit coupling. The free electrons' damping isn't calculated, but taken as 0.1 eV. The transitions between bands are smeared by 0.1 eV, and their lifetimes, which would smooth peaks and dips, are left out.", "A reflectance is a flat surface's at normal incidence, and the colour is that of its mirror reflection in daylight. They and ε are means over polarisations. The film is free-standing and has that mean ε, and the sunlight is AM1.5G. The sphere is far smaller than the wavelength, and a value for a range is a mean over photon energy.", "The lowest plasmon is taken as the first energy at which ε₁ rises through zero with an ε₂ under 2, or under 5 if that zero is sharp. The strongest peak of energy loss can lie far higher. Over 8 eV ε₁ often grazes zero, so the plasmon can be many eV wide, and another zero could have counted. Its energy hasn't been tested against measurement."], "caution": "The crystal's structure or ground state is in some doubt; see the notes after the results.", "structure": {"cell": {"a": 3.283, "c": 22.471}, "sites": [["Zr", "6c", 0, 0, 0.2226], ["In", "3a", 0, 0, 0], ["N", "3b", 0, 0, 0.5]], "relaxed_in": "r²SCAN", "starting_structure": "a calculated one from the Alexandria database"}, "values": {"unscreened_plasma_energy_of_free_electrons_eV": 3.9, "least_unscreened_plasma_energy_over_polarisations_eV": 3.76, "polarisation_of_plasmon_and_onset": "none, as they are those of the mean ε", "lowest_plasmon_eV": 14.73, "interband_onset_eV": null, "reflectance_percent": {"450 nm": 54, "550 nm": 56, "633 nm": 57, "650 nm": 57}, "permittivity_at_633_nm": {"ε1": 0.38, "ε2": 26}, "interband_ε2": {"0.5 eV": 26, "0.75 eV": 29, "1 eV": 32, "1.25 eV": 27, "1.5 eV": 28, "2 eV": 25, "3 eV": 13, "5 eV": 7.1}, "colour_CIELAB": {"L*": 80, "a*": 1, "b*": 2, "C*": 2}, "sunlight_absorbed_by_an_opaque_piece_percent": 44, "daylight_through_a_10_nm_film_percent": 21, "width_of_hyperbolic_range_eV": 0.0, "absorption_of_a_small_sphere_in_water_um2_per_um3": {"400 to 700 nm": 14, "700 to 1350 nm": 4.4}, "mean_interband_ε2_from_800_to_2500_nm": 29}, "ground_state": {"method": "r²SCAN", "program": "dft", "energy_above_hull_meV_per_atom": 37, "magnetic_order": "none"}, "notes_on_the_results": {"notes": ["The free electrons' plasma energy is 3.90 eV (4.0 across c and 3.8 along c). The mean ε₁ first rises through zero at 0.66 eV, but with an ε₂ of 32 that is too damped to count as a plasmon. The lowest zero that is sharp, or has little loss, is the plasmon at 14.73 eV.", "Up to 8 eV, the mean ε₂ of the transitions between bands has local peaks of 32 at 1.0 eV and 9.2 at 6.5 eV. It is already over 1 at 0.3 eV, the lowest energy that is looked at, so no onset is given. A clear window, in which it stays under 1 just above the plasmon, is looked for only where the plasmon lies under 5 eV.", "At 633 nm, by axis, ε is −0.30 + 26i across c and 1.8 + 24i along c. Depending on the polarisation, it reflects 58% across c and 55% along c, a contrast of 3 points.", "The absorption of a small sphere of it in water has no strong, clear peak between 0.5 and 5 eV, but rises to 60 μm² per μm³ by 5 eV. The sphere's plasmon needs ε₁ near −3.5 and a small ε₂.", "From 1.71 eV to 3.50 eV, ε₁ is negative for one polarisation and positive for another, and that is the widest of several such stretches. But to count as hyperbolic it has to be larger in size than ε₂ in both, and no such range is 0.05 eV wide. Within that stretch it comes nearest at 2.39 eV, where ε is −4.4 + 19i across c and 3.7 + 16i along c.", "The remaining notes are on the crystal's structure and ground state.", "The crystal lies 37 meV per atom above another structure of this formula, one from the Materials Project in space group P6_3/mmc."]}, "run_times": {"this_property": ["r²SCAN single point with independent-particle optics (4 atoms, 1,024 k-points, 32 empty bands): 13 min on 4 vCPUs (AMD EPYC)."]}}